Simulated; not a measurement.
{"series": "The Al adatom on Al2Y (C15)", "what_changes": "the face", "about": "These values are gathered from the members' own records, and the series may have further members that aren't given here. A pair of members is compared in the methods that have both. The methods disagree on it if two put it in opposite orders, each by more than any stated margin, and it's otherwise too close to tell if one is within that margin. Signs are counted likewise. A percentage is null where the mean size is within the margin. Agreement between methods doesn't show that they're right.", "quantities": [{"quantity": "its migration barrier in the easiest direction, in eV", "methods_and_checks": ["Plane-wave DFT, on the structures of each member's meta-GGA, which began from a learned potential's search. PBEsol and RPBE are single points. A migration barrier is the highest saddle of the lowest route found on which the defect advances without end, over the lowest form that has the same atoms, which needn't lie on that route. The faces are bare and relaxed, and are ideal cuts unless a note says otherwise. A plane's energy here is the mean of an ideal cut's two sides, so a single face of another plane can be lower. This method missed its lab check. The main method differed from 11 measured barriers of a metal's own adatom, on faces of Al, Cu, Ir, Rh and W, by 22% on average (9 too high), and gave no value for 1 more. Our limit for passing is 20%. Vacancies, formation energies and compounds' faces are unchecked."], "members": [{"member": "(100)"}, {"member": "(110)"}, {"member": "(111)"}]}, {"quantity": "its activation energy in the easiest direction, with its effective formation from the bulk at the exact composition, in eV", "methods_and_checks": ["Plane-wave DFT, on the structures of each member's meta-GGA, which began from a learned potential's search. PBEsol and RPBE are single points. A migration barrier is the highest saddle of the lowest route found on which the defect advances without end, over the lowest form that has the same atoms, which needn't lie on that route. The faces are bare and relaxed, and are ideal cuts unless a note says otherwise. A plane's energy here is the mean of an ideal cut's two sides, so a single face of another plane can be lower. This method missed its lab check. The main method differed from 11 measured barriers of a metal's own adatom, on faces of Al, Cu, Ir, Rh and W, by 22% on average (9 too high), and gave no value for 1 more. Our limit for passing is 20%. Vacancies, formation energies and compounds' faces are unchecked."], "members": [{"member": "(100)"}, {"member": "(111)"}]}]}